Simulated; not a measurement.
{"formula": "Y2TaPt4Ga3", "space_group": "P-4m2", "property": "magnetic ground state among collinear orders", "method": {"name": "r²SCAN", "program": "dft", "known_error": "On metals with no moment on V to Ni or in an f shell in our tests, it told rightly whether a magnet has a net moment or is an antiferromagnet in 4 of 7, gave moments to 7 of 18 that have no magnetic order, and made weak magnets' moments several times too large. Its competing phases and elements may have used any of our builds. Put on one zero, their energies agreed within 0.13 meV per atom in nine of ten, but about one magnetic run in fifty ended in another state."}, "notes": ["The moments are spins alone, and a site's is that within a sphere whose radius is about 0.4 of its atom's shortest bond.", "The values with spin–orbit coupling rest on a further run, with no atom moved and the spins started along c. All the others leave it out.", "The polarisation is averaged over about 0.1 eV."], "caution": "Some of these results are doubtful; see the notes after them.", "structure": {"cell": {"a": 4.11, "c": 11.037}, "sites": [["Y", "2g", 0, 0.5, 0.2593], ["Ta", "1a", 0, 0, 0], ["Pt", "1c", 0.5, 0.5, 0.5], ["Pt", "1d", 0, 0, 0.5], ["Pt", "2g", 0, 0.5, 0.8569], ["Ga", "1b", 0.5, 0.5, 0], ["Ga", "2g", 0, 0.5, 0.634]], "relaxed_in": "r²SCAN", "starting_structure": "a calculated one from the Alexandria database"}, "values": {"magnetic_order": "ferromagnetic", "kind_of_order_is_decided_in_this_method": false, "net_moment_μB_per_formula_unit": 0.62, "magnetisation_T": 0.039, "site_moments_μB": {"Y": 0.05, "Ta": 0.14}, "spin_polarisation_at_fermi_level_percent": 4, "with_spin_orbit": {"net_spin_moment_μB_per_formula_unit": 0.0}, "without_it_on_the_same_k_points": {"net_spin_moment_μB_per_formula_unit": 0.44}, "list_of_orders": [{"order": "parallel spins", "energy_meV_per_magnetic_atom": 0}, {"order": "no moments", "energy_meV_per_magnetic_atom": 12.2}]}, "ground_state": {"method": "r²SCAN", "program": "dft", "energy_above_hull_meV_per_atom": 81}, "notes_on_the_results": {"notes": ["By their coarse meshes of k-points, the list's energies can be several meV off.", "The magnetic order is undecided, since a rougher run with opposed spins, which are slight within the atomic spheres, ended near or below parallel spins and wasn't followed up. The values are for the lowest of the other states. DFT often gives a metal weak moments that the real one lacks, so this one's may not be real.", "No state is clearly lower than this one, of those found from seven collinear starts. The list's distances and energies, per Ta, are from rougher runs with fewer k-points, on the structure relaxed from parallel spins. With the two compared states relaxed and with the full k-points, the best other state lies 5.1 meV per Ta higher. Most of the moment lies outside the spheres of the atoms that count as magnetic, so these energies aren't couplings between those atoms' spins. One rougher run, whose opposed spins are slight within the atomic spheres, ended 2.0 meV per Ta above parallel spins, and isn't counted among the other states. So parallel spins may lead by less or not at all.", "Its states at the Fermi level have no value with spin–orbit coupling, since the ground state and the further runs with it and without it don't all have the same net moment, which may or may not be the coupling's doing.", "The moments vanish in a run with spin–orbit coupling, so the magnetic order that is given may exist only without it."]}}